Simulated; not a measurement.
{"formula": "Na2SiO2(OH)2·4H2O", "space_group": "P-1", "property": "point defect", "of": {"defect": "interstitial H"}, "method": {"name": "r²SCAN+rVV10 supercell at one k-point, searched from several starting structures in PBEsol, corrected for its size, and set against HSE06's band edges", "program": "VASP 6.6.1, with our DFT code for the band edges and the permittivity, and pydefect 0.10.1 for the correction", "known_error": "Hydrogen's levels were 0.07 eV from measured ones on average in eight semiconductors, though in wide gaps it came out deep where a shallow state is also seen; formation energies were 0.5 eV off for Schottky and Frenkel pairs, nearly all in halides, and a like calculation of neutral oxygen vacancies was 0.8 eV off."}, "notes": ["Charges from +1 to −1 were calculated, in a supercell of 126 atoms whose images lie 9.5 Å apart. There, at one mean-value k-point, away from Γ, VASP relaxed eleven defect structures with PBEsol, and then, with r²SCAN+rVV10, the best at each charge that the defect held. A relaxation stops, often at its first step in the second functional, once it is predicted to gain under 4 meV more in the first or 8 meV in the second, and that gain is counted. One that runs out of steps may have up to 50 meV left. The size correction (after Kumagai and Oba) uses a static permittivity of 4.3 to 5.3 by axis.", "Only its likeliest places were calculated, so a lower one may have been missed. Only the nearest neighbours are listed, so longer bonds may be left out. HSE06 often makes so wide a gap too narrow, by a few tenths of an eV or, in the widest, by over 2 eV, so levels may lie further from one edge or both than is given, and one just inside the true gap may be missed. The edges' error also passes into the formation energies of charged states, and of those with a shallow or localised carrier.", "The remaining notes are on the crystal's structure and ground state.", "The gap in r²SCAN+rVV10 is typically 20 to 30% too narrow, by our tests."], "structure": {"cell": {"a": 6.593, "b": 7.843, "c": 8.425, "alpha": 108.71, "beta": 98.05, "gamma": 105.1}, "sites": [["Na", "2i", 0.129, 0.3133, 0.1612], ["Na", "2i", 0.3168, 0.5429, 0.6502], ["H", "2i", 0.0062, 0.8437, 0.2143], ["H", "2i", 0.0703, 0.7697, 0.5797], ["H", "2i", 0.1395, 0.1671, 0.4131], ["H", "2i", 0.1533, 0.469, 0.8915], ["H", "2i", 0.2488, 0.1908, 0.8454], ["H", "2i", 0.2821, 0.9181, 0.4399], ["H", "2i", 0.2912, 0.6869, 0.9879], ["H", "2i", 0.3846, 0.6795, 0.4051], ["H", "2i", 0.422, 0.139, 0.0422], ["H", "2i", 0.4586, 0.68, 0.2385], ["Si", "2i", 0.4699, 0.0359, 0.2667], ["O", "2i", 0.0868, 0.2745, 0.4215], ["O", "2i", 0.1286, 0.2398, 0.8729], ["O", "2i", 0.1722, 0.5959, 0.8868], ["O", "2i", 0.2598, 0.9761, 0.3511], ["O", "2i", 0.3254, 0.8167, 0.5766], ["O", "2i", 0.3847, 0.1541, 0.1551], ["O", "2i", 0.4198, 0.5964, 0.3032], ["O", "2i", 0.4876, 0.1483, 0.857]], "relaxed_in": "r²SCAN+rVV10", "starting_structure": "a calculated one from the Materials Project"}, "values": {"host_band_gap_eV": 6.41, "stable_charges": [1, -1], "transition_levels": [{"charges": "+1/-1", "above_valence_band_eV": 4.11, "below_conduction_band_eV": 2.29}], "formation_energy_with_fermi_level_at_valence_band_top_eV": {"+1": -2.21, "-1": 6.02}, "formation_energy_with_fermi_level_in_mid_gap_eV": 0.99, "growth_for_these_energies": {"favours_the_defect": "most", "chemical_potentials_from_elements_at_0_K_eV": {"H": -0.71}, "in_equilibrium_with": ["H₂ gas at 1000 K and 1 bar"]}, "opposite_growth": {"chemical_potentials_from_elements_at_0_K_eV": {"H": -1.08}, "in_equilibrium_with": ["O₂ gas at 1000 K and 1 bar", "solid Na₂SiO₃ from the Materials Project", "solid Na₂SiO₂(OH)₂·5H₂O from the Materials Project"], "adds_to_formation_energy_eV": 0.37}}, "ground_state": {"method": "r²SCAN+rVV10", "program": "our DFT code", "energy_above_hull_meV_per_atom": 3, "magnetic_order": "none"}, "notes_on_the_results": {"notes": ["Aligned by the mean electrostatic potential, HSE06's valence-band top lies 0.78 eV below r²SCAN+rVV10's, and its conduction-band bottom 0.47 eV above r²SCAN+rVV10's, whose gap is 5.16 eV with the supercell's settings. Unless it is said below, a deep level stays put while those edges move, so its depth changes by that edge's shift.", "The level (+1/−1) takes more than one electron at once (negative U), and there the charge 0 lies 2.12 eV higher.", "At a charge of +1, it has 1 O at 0.99 Å, and one H atom has moved 0.8 Å off its site. At a charge of −1, it has 1 H at 0.76 Å, and one H atom has moved 1.6 Å towards it.", "These energies put the crystal 3 meV per atom above its competing phases of other formulas, which is within the functional's error, so it is taken as level with them, which narrows the chemical potentials' range or fixes them.", "With the Fermi level at the valence-band top, the formation energy is 4.02 eV at a charge of 0. By these runs that charge is never stable.", "H₂ and O₂ are taken as no richer than at 1000 K and 1 bar, and all else is at 0 K. Steam and hydrogen's other gaseous compounds are counted only as solids at 0 K, so in a crystal that hydrogen reduces easily the true formation energy is higher. With the Fermi level less than 2.21 eV above the valence-band top, or less than 0.39 eV below the conduction-band bottom, its energy is below zero, so it would form until it had pushed the Fermi level back."]}, "run_times": {"this_property": ["Our DFT code, r²SCAN single point, 2 runs (42 atoms): 7 s (36 k-points) and 17 s (120 k-points) on 16 vCPUs (AMD EPYC).", "Our DFT code, r²SCAN single point with band energies, 2 runs (42 atoms, 36 k-points): 11 s (bands at 30 k-points) and 21 s (bands at 145 k-points) on 16 vCPUs (AMD EPYC).", "Our DFT code, HSE06 single point with band energies (42 atoms, 18 k-points, bands at 1 k-point): 1.7 min on 16 vCPUs (AMD EPYC).", "Our DFT code, r²SCAN single point with band energies (42 atoms, 60 k-points, bands at 4 k-points): 26 s on 16 vCPUs (AMD EPYC).", "Our DFT code, r²SCAN DFPT Γ-point phonons, permittivity and Born charges with their ground state (42 atoms, 36 k-points, further k-points of its own for the field's response): 87 s on 16 vCPUs (AMD EPYC).", "pydefect, finite-size charge corrections, 17 runs: 2 to 4 s each on 4 vCPUs, summing to 48 s.", "Its runs, timed or not, include those on the perfect crystal, and any on an element, but not those behind its hull of competing phases."]}}